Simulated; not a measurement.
{"material": "Os on CdSe(000-1)", "family": "semiconductors under one contact", "design": {"semiconductor": "CdSe", "face": "(000-1)", "contact": "Os"}, "name": "Os on CdSe(000-1)", "semiconductor": "CdSe", "semiconductor_face": "(000-1)", "contact": "Os", "contact_structure": "hcp", "contact_space_group": "P6_3/mmc", "spin": "none, so any magnetic order is left out", "terminating_element": null, "segregated_element": null, "method": "Periodic cells of alternating semiconductor and contact, each with two interfaces and its own orientation of the contact, which takes the strain. The learned potential PET-MAD chose each cell's endings and arrangement. Our DFT code then relaxed all but the semiconductor's middle in r²SCAN (PAW, 480 eV). A barrier joins r²SCAN's Fermi level to the bulk's HSE06 band edges through the electrostatic potential in that middle, with spin–orbit coupling in the valence edge. It is the named face's, and the interface energy is the mean of that face's and the opposite one's. The interface energy is against the bulk semiconductor and the strained contact, whose strain energy is the learned potential's, at the chemical potentials given, which are in the middle of any range that is left free, and against the pure element for any added atoms. That with no reservoir has each cell at the potentials that favour it least, of those that the two crystals allow. A relaxation has settled once its forces are under 0.12 eV/Å and the next step promises under 0.03 eV, or once they are under 0.35 eV/Å and two steps have gained under 0.03 eV.", "check_against_measurements": {"summary": "The calculated electron barriers were compared with 84 published values, for cleanly laid metals and a few silicides on 16 semiconductors, and their difference between two semiconductors under one contact was 0.42 eV off (root mean square), or 0.38 eV without two partly finished cases. Diamond, SiC, GaN and ZnO were then set aside, as their barriers had been 0.6 to 1.2 eV off in separate checks of changing the contact, and on the other eleven it was 0.30 eV off, against 0.58 eV for predicting none, with barriers that were 0.16 eV too low on average, and nearly 0.4 eV on ZnS, ZnTe and CdTe. The difference between two contacts on one III–V crystal was worse than predicting none, and so was that between two nitrides or other such compounds on Si or Ge. On Ge, counting a later comparison, six of the seven contacts that were calculated under 0.35 eV measure 0.49 to 0.60. The ordered alloys, InAs, GaSb, AlSb, AlP, BP, BAs, BeTe, CdSe, the polar faces of CdS, compound contacts on any of these but Si and Ge, hole barriers, interface energies and the effect of changing the face are unchecked.", "properties": {"electron barrier": {"bar": "missed, with an error in a change of 0.42 eV, against a bar of 0.40 and 1.50 for predicting no change, once two partly finished cases are counted", "least_change_taken_as_resolved": "0.45 eV"}}, "failed": {"a barrier's change between two contacts on one III–V crystal": "an error in a change of 0.22 eV, against a bar of 0.40 and 0.17 for predicting no change", "a barrier's change between two nitrides or other such compounds on Si or Ge": "an error in a change of 0.36 eV, against a bar of 0.40 and 0.26 for predicting no change"}}, "notes": ["with one cell, the barrier is that of the arrangement found, and another search could give a different one", "on this polar face the barrier is rough, as the potential's slope in the semiconductor's middle is followed in a straight line to the face", "every interface is clean and at 0 K; the search lets the outer 3 to 4 Å of each crystal mix, which for a reactive metal can take up most or all of the contact, as that may be only 11 Å thick", "the search is short and can miss the lowest arrangement, and the barriers have no image lowering or band bending", "the k-mesh is shifted to leave out the zone's centre, so states at a band's very edge aren't sampled; a negative barrier means that the Fermi level lies in the band, and its size is rough", "VASP supplied the band edges' small steps from the k-mesh to the true extrema, and the spin–orbit shift", "the search could add or remove outer atoms, so the element that meets the contact needn't be the one that usually ends this face"], "caution": "Some of these results are doubtful; see the notes after them.", "electron_barrier_eV": -0.21, "hole_barrier_eV": 1.62, "hse06_band_gap_eV": 1.41, "interface_energy_J_per_m2": 1.75, "interface_energy_with_no_reservoir_J_per_m2": 2.13, "values_are": "means over the cells", "cells_without_a_result": 0, "barrier_standard_error_eV": 0.14, "barrier_standard_error_is": "from the 0.14 eV by which such a contact's cells usually scatter", "chemical_potentials_against_the_elements_eV": {"Cd": -0.76, "Se": -0.76, "Os": 0.0}, "cells": [{"contact_face": "(0001)", "contact_strains_percent": [3.9, 3.9], "area_angstrom2": 49.1, "formula": "Cd21Os56Se24", "electron_barrier_eV": -0.21, "hole_barrier_eV": 1.62, "interface_energy_J_per_m2": 1.75, "rough_electron_barrier_at_the_opposite_face_eV": -0.5, "k_mesh": [4, 4, 1], "largest_force_eV_per_angstrom": 0.094, "relaxation_settled": true, "thickest_mixed_layer_angstrom": 0.0, "contact_atoms": 56, "contact_atoms_over_3.6_angstrom_from_the_semiconductors": 42, "structure_from_the_learned_potential": {"lattice_angstrom": [[6.519, 3.764, 0.0], [-6.519, 3.764, 0.0], [-3.315, -0.42, 42.894]], "species": ["Os", "Os", "Os", "Os", "Os", "Os", "Os", "Os", "Os", "Os", "Os", "Os", "Os", "Os", "Se", "Se", "Se", "Se", "Cd", "Cd", "Cd", "Se", "Se", "Se", "Cd", "Cd", "Cd", "Se", "Se", "Se", "Cd", "Cd", "Cd", "Se", "Se", "Se", "Cd", "Cd", "Cd", "Se", "Se", "Se", "Cd", "Cd", "Cd", "Se", "Se", "Se", "Cd", "Cd", "Cd", "Se", "Se", "Se", "Cd", "Cd", "Cd", "Se", "Se", "Os", "Os", "Os", "Os", "Os", "Os", "Os", "Os", "Os", "Os", "Os", "Os", "Os", "Os", "Os", "Os", "Os", "Os", "Os", "Os", "Os", "Os", "Os", "Os", "Os", "Os", "Os", "Os", "Os", "Os", "Os", "Os", "Os", "Os", "Os", "Os", "Os", "Os", "Os", "Os", "Os", "Os"], "cartesian_positions_angstrom": [[-5.726, 3.841, -15.948], [-2.88, 3.27, -15.934], [2.7, 2.232, -15.924], [-1.056, 5.416, -15.922], [1.785, 4.871, -15.917], [-0.138, 2.746, -15.907], [4.542, 4.368, -15.858], [-4.148, 4.346, -13.944], [0.514, 6.002, -13.934], [1.535, 3.3, -13.821], [-1.448, 3.885, -13.781], [4.269, 2.752, -13.787], [-0.393, 0.996, -13.768], [3.23, 5.44, -13.756], [-0.082, 2.742, -12.081], [-3.137, 3.475, -11.935], [2.938, 3.801, -11.898], [-0.476, 6.834, -11.884], [-2.175, 3.786, -9.299], [0.032, 0.008, -9.272], [2.212, 3.807, -9.232], [2.177, 1.287, -8.464], [-2.124, 1.29, -8.438], [0.008, 5.008, -8.468], [2.173, 1.255, -5.757], [-2.173, 1.255, -5.757], [0.0, 5.018, -5.757], [-2.173, 3.764, -4.877], [0.0, 0.0, -4.877], [2.173, 3.764, -4.877], [-2.173, 3.764, -2.212], [0.0, 0.0, -2.212], [2.173, 3.764, -2.212], [2.173, 1.255, -1.332], [-2.173, 1.255, -1.332], [0.0, 5.018, -1.332], [2.173, 1.255, 1.332], [-2.173, 1.255, 1.332], [0.0, 5.018, 1.332], [-2.173, 3.764, 2.212], [0.0, 0.0, 2.212], [2.173, 3.764, 2.212], [-2.173, 3.764, 4.877], [0.0, 0.0, 4.877], [2.173, 3.764, 4.877], [2.173, 1.255, 5.757], [-2.173, 1.255, 5.757], [0.0, 5.018, 5.757], [2.17, 1.254, 8.342], [-2.177, 1.252, 8.419], [-0.003, 5.015, 8.43], [0.026, 0.019, 9.314], [2.174, 3.726, 9.318], [-2.21, 3.776, 9.318], [-2.901, 4.089, 11.848], [0.634, 0.451, 11.848], [2.235, 2.97, 11.849], [4.335, 5.015, 12.25], [-0.012, 5.013, 12.361], [2.163, 1.249, 14.151], [-0.685, 1.759, 14.262], [-3.369, 2.293, 14.263], [4.031, 3.464, 14.263], [-1.523, 4.484, 14.279], [0.29, 6.59, 14.28], [1.207, 3.966, 14.281], [0.939, 2.304, 16.293], [-4.656, 3.427, 16.294], [-2.831, 5.547, 16.293], [-1.879, 2.868, 16.322], [2.783, 4.469, 16.322], [5.587, 3.942, 16.322], [-0.011, 5.014, 16.371], [-3.429, 2.332, 18.457], [-1.578, 4.478, 18.463], [2.164, 1.25, 18.463], [-0.622, 1.787, 18.457], [0.31, 6.639, 18.464], [4.023, 3.392, 18.456], [1.238, 3.923, 18.462], [-4.664, 3.404, 20.589], [-2.806, 5.554, 20.59], [0.921, 2.321, 20.588], [-1.871, 2.86, 20.583], [5.575, 3.94, 20.585], [2.787, 4.474, 20.582], [-0.012, 5.013, 20.581], [-3.423, 2.322, 22.706], [-1.56, 4.472, 22.712], [2.163, 1.252, 22.715], [-0.63, 1.79, 22.717], [0.299, 6.623, 22.709], [4.023, 3.403, 22.719], [1.232, 3.938, 22.706], [-4.663, 3.392, 24.828], [-2.802, 5.543, 24.837], [0.927, 2.341, 24.844], [-1.882, 2.86, 24.842], [5.584, 3.939, 24.836], [2.763, 4.488, 24.84], [0.001, 5.004, 24.836]]}, "structure_relaxed_in_r2scan": {"lattice_angstrom": [[6.519, 3.764, 0.0], [-6.519, 3.764, 0.0], [-3.315, -0.412, 42.814]], "species": ["Os", "Os", "Os", "Os", "Os", "Os", "Os", "Os", "Os", "Os", "Os", "Os", "Os", "Os", "Se", "Se", "Se", "Se", "Cd", "Cd", "Cd", "Se", "Se", "Se", "Cd", "Cd", "Cd", "Se", "Se", "Se", "Cd", "Cd", "Cd", "Se", "Se", "Se", "Cd", "Cd", "Cd", "Se", "Se", "Se", "Cd", "Cd", "Cd", "Se", "Se", "Se", "Cd", "Cd", "Cd", "Se", "Se", "Se", "Cd", "Cd", "Cd", "Se", "Se", "Os", "Os", "Os", "Os", "Os", "Os", "Os", "Os", "Os", "Os", "Os", "Os", "Os", "Os", "Os", "Os", "Os", "Os", "Os", "Os", "Os", "Os", "Os", "Os", "Os", "Os", "Os", "Os", "Os", "Os", "Os", "Os", "Os", "Os", "Os", "Os", "Os", "Os", "Os", "Os", "Os", "Os"], "cartesian_positions_angstrom": [[-5.706, 3.839, -15.933], [-2.869, 3.265, -15.917], [2.694, 2.23, -15.913], [-1.055, 5.401, -15.913], [1.785, 4.871, -15.916], [-0.139, 2.747, -15.88], [4.543, 4.387, -15.852], [-4.14, 4.354, -13.948], [0.52, 5.97, -13.949], [1.558, 3.302, -13.815], [-1.447, 3.883, -13.779], [4.26, 2.728, -13.804], [-0.391, 0.96, -13.764], [3.201, 5.458, -13.744], [-0.064, 2.721, -12.099], [-3.127, 3.501, -11.926], [2.957, 3.821, -11.889], [-0.432, 6.816, -11.87], [-2.181, 3.756, -9.314], [0.033, 0.053, -9.316], [2.144, 3.814, -9.267], [2.18, 1.294, -8.432], [-2.156, 1.269, -8.409], [-0.032, 5.036, -8.438], [2.173, 1.255, -5.757], [-2.173, 1.255, -5.757], [0.0, 5.018, -5.757], [-2.173, 3.764, -4.877], [0.0, 0.0, -4.877], [2.173, 3.764, -4.877], [-2.173, 3.764, -2.212], [0.0, 0.0, -2.212], [2.173, 3.764, -2.212], [2.173, 1.255, -1.332], [-2.173, 1.255, -1.332], [0.0, 5.018, -1.332], [2.173, 1.255, 1.332], [-2.173, 1.255, 1.332], [0.0, 5.018, 1.332], [-2.173, 3.764, 2.212], [0.0, 0.0, 2.212], [2.173, 3.764, 2.212], [-2.173, 3.764, 4.877], [0.0, 0.0, 4.877], [2.173, 3.764, 4.877], [2.173, 1.255, 5.757], [-2.173, 1.255, 5.757], [0.0, 5.018, 5.757], [2.168, 1.254, 8.365], [-2.178, 1.251, 8.462], [-0.003, 5.017, 8.478], [0.03, 0.023, 9.328], [2.174, 3.719, 9.329], [-2.217, 3.777, 9.324], [-2.911, 4.061, 11.896], [0.62, 0.485, 11.903], [2.27, 2.978, 11.906], [4.339, 5.017, 12.278], [-0.008, 5.017, 12.344], [2.171, 1.24, 14.194], [-0.676, 1.743, 14.289], [-3.358, 2.311, 14.295], [4.014, 3.462, 14.286], [-1.527, 4.49, 14.285], [0.287, 6.582, 14.292], [1.186, 3.965, 14.294], [0.928, 2.307, 16.308], [-4.664, 3.415, 16.304], [-2.818, 5.551, 16.307], [-1.855, 2.87, 16.334], [2.772, 4.476, 16.333], [5.572, 3.924, 16.332], [-0.019, 5.017, 16.366], [-3.426, 2.333, 18.427], [-1.573, 4.481, 18.442], [2.165, 1.246, 18.43], [-0.622, 1.778, 18.436], [0.309, 6.637, 18.438], [4.024, 3.395, 18.438], [1.23, 3.925, 18.441], [-4.663, 3.402, 20.57], [-2.802, 5.557, 20.565], [0.926, 2.318, 20.567], [-1.868, 2.852, 20.565], [5.58, 3.943, 20.568], [2.792, 4.479, 20.563], [-0.008, 5.012, 20.565], [-3.424, 2.322, 22.663], [-1.565, 4.47, 22.672], [2.16, 1.25, 22.677], [-0.631, 1.793, 22.683], [0.298, 6.62, 22.671], [4.021, 3.407, 22.688], [1.231, 3.935, 22.669], [-4.658, 3.389, 24.784], [-2.808, 5.549, 24.79], [0.93, 2.346, 24.81], [-1.881, 2.862, 24.806], [5.593, 3.935, 24.788], [2.771, 4.496, 24.804], [-0.002, 5.005, 24.79]]}}], "notes_on_the_results": {"notes": ["in cell 1 the two interfaces together are rich in the semiconductor's anions, as the search could choose among a face's endings and add atoms; a real contact with fewer to draw on could have another barrier", "at electron barriers under 0.16 eV the Fermi level is inside r²SCAN's own conduction band, whose electrons may hold the barrier up", "the search could add or remove atoms at the chemical potentials given, as if from a reservoir, and the interface energy includes what that gained; had the two crystals been their only source, with pure elements left over, the same cells would give 2.13 J/m², or less if those elements reacted in turn", "the calculated gap is 0.2 to 0.4 eV narrower than the measured one"]}, "run_times": ["structure search with the learned potential PET-MAD, 2 runs (101 to 131 atoms): 622 to 683 s each on 16 vCPUs (AMD EPYC).", "r²SCAN relaxation in our DFT code (101 atoms): 109 s on 16 vCPUs (AMD EPYC).", "r²SCAN single point in our DFT code (101 atoms): 1,045 s on 16 vCPUs (Intel Xeon)."]}